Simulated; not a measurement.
{"formula": "Zr2NiAl3", "space_group": "P6_3/mmc", "property": "optical response and colour of a metal", "method": {"name": "r²SCAN", "program": "dft", "known_error": "In our tests on 21 metals, its reflectance near 633 nm missed the measured one by 4 percentage points in the median, but by 19 to 28 in copper, TiN and AuAl₂, and in an earlier test by 38 in VN."}, "notes": ["The spectrum is that of independent particles, without local fields or spin–orbit coupling. The free electrons' damping isn't calculated, but taken as 0.1 eV. The transitions between bands are smeared by 0.1 eV, and their lifetimes, which would smooth peaks and dips, are left out.", "A reflectance is a flat surface's at normal incidence, and the colour is that of its mirror reflection in daylight. They and ε are means over polarisations. The film is free-standing and has that mean ε, and the sunlight is AM1.5G. The sphere is far smaller than the wavelength, and a value for a range is a mean over photon energy.", "These are the figures of the magnetic order that is given, and can change much with that order. The plasma energy and colour can be far off if the moments are false.", "The lowest plasmon is taken as the first energy at which ε₁ rises through zero with an ε₂ under 2, or under 5 if that zero is sharp. The strongest peak of energy loss can lie far higher. Over 8 eV ε₁ often grazes zero, so the plasmon can be many eV wide, and another zero could have counted. Its energy hasn't been tested against measurement.", "The remaining notes are on the crystal's structure and ground state.", "r²SCAN can give a metal moments that are too large, or that the real one lacks, and can choose the wrong order."], "structure": {"cell": {"a": 5.287, "c": 8.205}, "sites": [["Zr", "4f", "1/3", "2/3", 0.0656], ["Ni", "2a", 0, 0, 0], ["Al", "6h", 0.8339, 0.6678, 0.25]], "relaxed_in": "r²SCAN", "starting_structure": "a calculated one from the Alexandria database"}, "values": {"unscreened_plasma_energy_of_free_electrons_eV": 3.31, "least_unscreened_plasma_energy_over_polarisations_eV": 2.66, "polarisation_of_plasmon_and_onset": "along c", "lowest_plasmon_eV": 17.2, "interband_onset_eV": null, "reflectance_percent": {"450 nm": 49, "550 nm": 52, "633 nm": 53, "650 nm": 53}, "permittivity_at_633_nm": {"ε1": 3.1, "ε2": 22}, "interband_ε2": {"0.5 eV": 51, "0.75 eV": 43, "1 eV": 32, "1.25 eV": 24, "1.5 eV": 21, "2 eV": 21, "3 eV": 14, "5 eV": 9.8}, "colour_CIELAB": {"L*": 77, "a*": 0, "b*": 3, "C*": 3}, "sunlight_absorbed_by_an_opaque_piece_percent": 45, "daylight_through_a_10_nm_film_percent": 23, "width_of_hyperbolic_range_eV": 0.0, "absorption_of_a_small_sphere_in_water_um2_per_um3": {"400 to 700 nm": 14, "700 to 1350 nm": 5.4}, "mean_interband_ε2_from_800_to_2500_nm": 33}, "ground_state": {"method": "r²SCAN", "program": "dft", "energy_above_hull_meV_per_atom": 9, "magnetic_order": "ferromagnetic"}, "notes_on_the_results": {"notes": ["The free electrons' plasma energy is 3.31 eV (2.7 across c and 4.3 along c). The plasmon is given for light polarised along c, where the crystal conducts best. That polarisation's ε₁ first rises through zero at 1.44 eV, but with an ε₂ of 21 that is too damped to count as a plasmon. The lowest zero that is sharp, or has little loss, is the plasmon at 17.20 eV.", "For light polarised along c, the ε₂ of the transitions between bands is already over 1 at 0.3 eV, the lowest energy that is looked at, so no onset is given. A clear window, in which it stays under 1 just above the plasmon, is looked for only where the plasmon lies under 5 eV.", "At 633 nm, by axis, ε is 5.3 + 22i across c and −1.1 + 22i along c. Depending on the polarisation, it reflects 52% across c and 56% along c, a contrast of 4 points.", "The absorption of a small sphere of it in water has no strong, clear peak between 0.5 and 5 eV, but rises to 46 μm² per μm³ by 5 eV. The sphere's plasmon needs ε₁ near −3.5 and a small ε₂.", "From 1.82 eV to 2.56 eV, ε₁ is negative for one polarisation and positive for another, and that is the widest of several such stretches. But to count as hyperbolic it has to be larger in size than ε₂ in both, and no such range is 0.05 eV wide. Within that stretch it comes nearest at 2.36 eV, where ε is 2.4 + 18i across c and −1.0 + 18i along c."]}, "run_times": {"this_property": ["r²SCAN single point with independent-particle optics (12 atoms, 600 k-points, 144 bands, k·p interpolation between the k-points, spin-polarised): 54 s on 16 vCPUs (AMD EPYC)."]}}